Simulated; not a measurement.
{"property": "formation energy and charge levels of a defect in a 2D semiconductor or insulator", "host": "monolayer MoS₂ (2H)", "formula": "MoS2", "defect": "Bi on a site of Mo", "symbol": "Bi_Mo", "series": ["Atoms on a site of Mo, in monolayer MoS₂, with what is put in changing", "Monolayers with Bi on the site of a cation, with the host changing"], "method": "Plane-wave PAW DFT in our DFT code, on a free-standing monolayer that repeats only in its plane, with no symmetry and no vibrations. r²SCAN+rVV10 made 67 rough relaxations in a cell of 48 sites at one k-point, from different sites, remade bonds, random moves and net spins, and from the lowest neutral shapes among 120 relaxations in the learned potential PET-MAD and in another. r²SCAN+rVV10 relaxed the lowest few at each charge in the main cell of 108 sites at Γ, and HSE06, which has no dispersion here, relaxed the lowest few of those, and each charge's shape at the next. r²SCAN+rVV10 also tried HSE06's lowest. rev-vdW-DF2 relaxed only r²SCAN+rVV10's lowest, or failing that HSE06's. Each of these three functionals has its own lattice, which is held. Forces were brought under 0.025 eV/Å. The charges from −2 to +2 were tried. The screened hybrid is a single point on HSE06's structure. It is r²SCAN with a share of exact exchange that follows the sheet's calculated screening, from 6% at short range to 100% at long range. Spin–orbit coupling is only in the values that name it, which are single points with any moment along the normal. Each listed charge's lowest state in the main cell was tested by our DFT code's search for lower electronic states. A charged cell is corrected to a lone defect by our own form of the dielectric-slab correction (after Komsa and others, Phys. Rev. X 4, 031044), with r²SCAN+rVV10's static polarisabilities and the far atoms' potentials.", "lab_check_and_known_error": "This kind missed its lab check for levels, sites and ionisation energies, and passed it for the type of doping. The levels were measured by tunnelling in Mo and W dichalcogenides on substrates, while these sheets are free, and are themselves uncertain by 0.1 to 0.35 eV. With spin–orbit shifts added, HSE06's one-electron levels missed 21 measured depths by 0.30 eV on average (14% of the gap, against a mark of 10%), mostly by being shallower, and ordered 87% of clearly different pairs rightly. Its charge transition levels missed 12 by 0.29 eV (15%), the screened hybrid's by 0.27 (14%), and both ordered only 55% rightly. HSE06 had the measured type of doping in 24 of 26 cases, and the site, shape or spin in 10 of 14, some of them measured on thicker crystals, and two hosts' ionisation energies missed by 3% on average. Before doubtful measurements were set aside those were 25 of 29, 10 of 15 and, for three hosts, 6%. No formation energy was checked against a measurement. In r²SCAN+rVV10, and mostly in Mo and W dichalcogenides, a cell about twice as large moved formation energies and levels by 0.02 eV on average (under 1% of the mean energy or gap), though a shallow carrier's can move by 0.2. In that functional VASP repeated 49 formation energies to 0.02 eV on average (0.7% of their mean size), and 99 levels to under 0.01 eV (0.3% of the gap). In 59 cases from across this kind, a search with three times the starts found an HSE06 state that was over 0.1 eV lower (4% of a typical gap) at 10 of 195 charges, by up to 0.85 eV, though at none in a Mo or W dichalcogenide.", "definitions": "A defect counts as named while its guests stay near their sites and no other atom leaves its own by most of a bond. Other defects of the same atoms, such as swaps, weren't searched in full. Charge transition levels are thermodynamic, between the lowest shapes and spins found at each charge, and include the weakly screened energy of charging a sheet in vacuum. Of the band gaps, only the screened hybrid's and G₀W₀'s have that energy too, so a level just beyond another method's edge (a negative depth) can be inside a free sheet's gap. The screened hybrid's depths can be a few tenths of an eV too large, as its gap is mostly wider than G₀W₀'s and lacks spin–orbit coupling. A substrate or a dielectric would narrow the gap, and make donors and acceptors shallower. A carrier spreads over the cell if its mean weight on the outer half of the atoms is over 60% of that on all. A charge that is only such a carrier isn't counted, and a method that doesn't hold a charge has no value for its levels. A defect that is positive at mid-gap acts as a donor, and one that is negative as an acceptor, while a neutral one may still be a deep trap. There two charges are given where a level lies within 0.1 eV, and a neutral defect's spread carrier counts as given up. The screening length is 2π times the in-plane polarisability. One-electron levels are Kohn–Sham eigenvalues above that method's valence band, aligned by the far atoms with no charge correction. They're among the ten bands on either side of the last filled one, less those that spread over the cell. Without spin or spin–orbit coupling each holds two electrons. HSE06's solid reservoirs have r²SCAN+rVV10's cells, which are scaled to its own minimum unless they hold layers, chains or molecules. In a limit that is rich in one of the host's elements, the monolayer sets the other's, and no further compound is considered. A method in which the monolayer is unstable against its elements has no such limits. Heights count from the bent sheet, and nearest atoms are in Å from the defect's middle, with z along the normal. Moments are Hirshfeld's. A small v is a vacancy.", "notes": ["Bi_Mo(+1) has another spin within 0.05 eV in HSE06, so its spin is undecided.", "In HSE06 the level to the charge +2 lies well inside the valence band, and isn't listed.", "In the screened hybrid the charge -2 is stable over less than 0.15 eV, which is within the method's error."], "host_values": {"lattice_constants_Å": {"HSE06": [3.15], "r²SCAN+rVV10": [3.172], "rev-vdW-DF2": [3.17]}, "bonds_in_HSE06_Å": {"Mo–S": [2.39]}, "band_gap_eV": {"HSE06": 2.22, "screened hybrid": 2.75, "r²SCAN+rVV10": 1.77, "rev-vdW-DF2": 1.73, "r²SCAN+rVV10 with spin–orbit coupling": 1.73, "G₀W₀ from r²SCAN, on HSE06's structure": 2.49}, "valence_band_from_the_vacuum_eV": {"HSE06": -6.38, "screened hybrid": -6.66, "r²SCAN+rVV10": -6.16, "rev-vdW-DF2": -6.16, "r²SCAN+rVV10 with spin–orbit coupling": -6.12}, "static_screening_length_in_r²SCAN+rVV10_Å": 42.2, "formation_energy_eV_per_formula_unit": {"HSE06": -2.92, "r²SCAN+rVV10": -2.78, "rev-vdW-DF2": -2.68}}, "formation_energy_when_neutral_eV": {"from solid Bi (R-3m) and bcc Mo": {"HSE06": 6.98, "r²SCAN+rVV10": 6.42, "rev-vdW-DF2": 6.24}, "on the two limits": "They are lower bounds, since a guest's own compounds with the host's elements may form first, which can raise them by several eV.", "Mo-rich, with Bi from solid Bi (R-3m)": {"HSE06": 6.98, "r²SCAN+rVV10": 6.42, "rev-vdW-DF2": 6.24}, "S-rich, with Bi from solid Bi (R-3m)": {"HSE06": 4.06, "r²SCAN+rVV10": 3.64, "rev-vdW-DF2": 3.56}}, "charge_with_the_Fermi_level_at_mid_gap": {"HSE06": "0 or -1", "screened hybrid": "0 or -1", "r²SCAN+rVV10": "0 or -1", "rev-vdW-DF2": "0 or -1"}, "charges_stable_within_the_gap": {"HSE06": [1, 0, -1], "screened hybrid": [1, 0, -1, -2]}, "charge_transition_levels": [{"transition": "(+1/0)", "from_the_vacuum_eV": {"HSE06": -6.11, "screened hybrid": -6.1, "r²SCAN+rVV10": -6.11, "rev-vdW-DF2": -6.16, "r²SCAN+rVV10 with spin–orbit coupling": -6.1}, "above_the_valence_band_eV": {"HSE06": 0.26, "screened hybrid": 0.56, "r²SCAN+rVV10": 0.05, "rev-vdW-DF2": 0.0, "r²SCAN+rVV10 with spin–orbit coupling": 0.02}, "below_the_conduction_band_eV": {"HSE06": 1.96, "screened hybrid": 2.2, "r²SCAN+rVV10": 1.71, "rev-vdW-DF2": 1.73, "r²SCAN+rVV10 with spin–orbit coupling": 1.71}}, {"transition": "(0/-1)", "from_the_vacuum_eV": {"HSE06": -5.23, "screened hybrid": -5.22, "r²SCAN+rVV10": -5.24, "rev-vdW-DF2": -5.3, "r²SCAN+rVV10 with spin–orbit coupling": -5.23}, "above_the_valence_band_eV": {"HSE06": 1.15, "screened hybrid": 1.44, "r²SCAN+rVV10": 0.92, "rev-vdW-DF2": 0.86, "r²SCAN+rVV10 with spin–orbit coupling": 0.9}, "below_the_conduction_band_eV": {"HSE06": 1.07, "screened hybrid": 1.32, "r²SCAN+rVV10": 0.85, "rev-vdW-DF2": 0.87, "r²SCAN+rVV10 with spin–orbit coupling": 0.83}}, {"transition": "(-1/-2)", "from_the_vacuum_eV": {"HSE06": -3.91, "screened hybrid": -3.93, "r²SCAN+rVV10": -3.89, "rev-vdW-DF2": -3.95, "r²SCAN+rVV10 with spin–orbit coupling": -3.88}, "above_the_valence_band_eV": {"HSE06": 2.47, "screened hybrid": 2.73, "r²SCAN+rVV10": 2.27, "rev-vdW-DF2": 2.21, "r²SCAN+rVV10 with spin–orbit coupling": 2.24}, "below_the_conduction_band_eV": {"HSE06": -0.25, "screened hybrid": 0.02, "r²SCAN+rVV10": -0.5, "rev-vdW-DF2": -0.48, "r²SCAN+rVV10 with spin–orbit coupling": -0.51}}], "agreement_of_the_methods": "HSE06, r²SCAN+rVV10 and rev-vdW-DF2 agree on the sign of the formation energy from the elements, and span 0.74 eV, or 11% of the largest. HSE06, screened hybrid, r²SCAN+rVV10 and rev-vdW-DF2 agree on its charge at mid-gap, though a level lies close to there. From the vacuum, the 4 functionals' (+1/0) levels span 0.06 eV, or 3% of HSE06's gap. From the vacuum, the 4 functionals' (0/-1) levels span 0.08 eV, or 4% of HSE06's gap. From the vacuum, the 4 functionals' (-1/-2) levels span 0.06 eV, or 3% of HSE06's gap.", "states": [{"charge": 1, "method": "HSE06", "net_spin_μB": 2, "structure": "One Bi lies on a site of Mo, with 6 S at 2.64 Å and 6 Mo at 3.31 Å.", "largest_moments_μB": ["Mo 0.30", "Mo 0.30", "Mo 0.29", "Mo 0.29", "Mo 0.29", "Mo 0.29"], "Bader_charges_e": ["Bi +1.33"], "one_electron_levels_in_the_gap_eV": {"HSE06": ["0.10 (×2): up, filled, 67% on Mo, 31% on S", "1.12: up, empty, 67% on S, 26% on Mo, 7% on Bi", "1.71: up, empty, 72% on Mo, 27% on S", "0.09: down, filled, 47% on S, 45% on Mo, 8% on Bi", "0.86 (×2): down, empty, 61% on Mo, 35% on S", "1.55: down, empty, 52% on S, 44% on Mo"], "r²SCAN+rVV10 with spin–orbit coupling": ["0.10: filled", "0.40: empty", "0.47: empty", "0.73: empty", "1.02: empty", "1.30: empty", "1.69: empty"]}, "charge_correction_eV": 0.76, "nearest_atoms": ["Bi 0.00 0.00 0.00", "S 0.00 2.11 -1.58", "S 0.00 2.11 1.58", "S 1.83 -1.05 1.58", "S 1.83 -1.05 -1.58", "S -1.83 -1.05 1.58", "S -1.83 -1.05 -1.58", "Mo 1.70 -2.84 0.00", "Mo 3.31 -0.05 0.00", "Mo 1.61 2.89 0.00", "Mo -1.70 -2.84 0.00", "Mo -1.61 2.90 0.00", "Mo -3.31 -0.06 0.00"], "next_states_found": [{"higher_by_eV": {"HSE06": 0.04}, "net_spin_μB": 0, "structure": "One Bi lies on a site of Mo, with 6 S at 2.64 Å and 6 Mo at 3.26 (×2), 3.33 (×3) and 3.34 Å. Its moments are opposed (a broken-symmetry state), so this isn't a true gap between multiplets."}]}, {"charge": 0, "method": "HSE06", "net_spin_μB": 1, "structure": "One Bi lies 0.07 Å sideways from a site of Mo, with 6 S at 2.62 (×4) and 2.68 (×2) Å and 6 Mo at 3.23 (×2), 3.31 (×2) and 3.37 (×2) Å.", "largest_moments_μB": ["Mo 0.32", "Mo 0.32", "Mo 0.16", "Mo 0.16"], "Bader_charges_e": ["Bi +1.34"], "one_electron_levels_in_the_gap_eV": {"HSE06": ["0.25: up, filled, 65% on Mo, 33% on S", "0.36: up, filled, 63% on Mo, 34% on S", "1.32: up, empty, 65% on S, 29% on Mo, 7% on Bi", "1.98: up, empty, 72% on Mo, 27% on S", "0.14: down, filled, 50% on Mo, 42% on S, 8% on Bi", "0.37: down, filled, 60% on Mo, 37% on S", "1.03: down, empty, 62% on Mo, 35% on S", "1.57: down, empty, 54% on S, 41% on Mo, 5% on Bi"], "r²SCAN+rVV10 with spin–orbit coupling": ["0.05: filled", "0.19: filled", "0.31 (×2): filled", "0.59: empty", "0.92: empty", "1.09: empty", "1.54: empty"]}, "nearest_atoms": ["Bi 0.00 0.00 0.00", "S -1.84 -0.97 1.59", "S -1.84 -0.97 -1.59", "S 1.84 -0.97 -1.59", "S 1.84 -0.97 1.59", "S 0.00 2.17 1.57", "S 0.00 2.17 -1.57", "Mo -1.65 -2.77 0.00", "Mo 1.65 -2.77 0.00", "Mo -1.60 2.96 0.00", "Mo 1.60 2.96 0.00", "Mo -3.31 0.00 0.00", "Mo 3.31 0.00 0.00"], "next_states_found": [{"higher_by_eV": {"HSE06": 0.29}, "net_spin_μB": 3, "structure": "One Bi lies on a site of Mo, with 6 S at 2.67 Å and 6 Mo at 3.29 Å."}]}, {"charge": -1, "method": "HSE06", "net_spin_μB": 0, "structure": "One Bi lies on a site of Mo, with 6 S at 2.63 Å and 6 Mo at 3.29 (×5) and 3.31 Å.", "Bader_charges_e": ["Bi +1.38"], "one_electron_levels_in_the_gap_eV": {"HSE06": ["0.17: filled, 55% on Mo, 37% on S, 7% on Bi", "0.57 (×2): filled, 62% on Mo, 35% on S", "1.54: empty, 61% on S, 33% on Mo, 6% on Bi"], "r²SCAN+rVV10 with spin–orbit coupling": ["0.12 (×2): filled", "0.44 (×2): filled", "0.52 (×2): filled", "1.14 (×2): empty"]}, "charge_correction_eV": 0.74, "nearest_atoms": ["Bi 0.00 0.00 0.01", "S -1.83 -1.05 -1.57", "S -0.01 2.10 -1.57", "S 1.82 -1.05 1.58", "S 1.81 -1.05 -1.58", "S -0.01 2.11 1.58", "S -1.83 -1.05 1.58", "Mo 3.29 -0.04 0.00", "Mo 1.68 -2.83 0.00", "Mo 1.61 2.88 0.00", "Mo -1.69 -2.83 0.00", "Mo -1.62 2.88 0.00", "Mo -3.31 -0.04 0.00"], "next_states_found": [{"higher_by_eV": {"HSE06": 0.35}, "net_spin_μB": 2, "structure": "One Bi lies 0.05 Å sideways from a site of Mo, with 6 S at 2.65 (×4) and 2.70 (×2) Å and 6 Mo at 3.22 (×2), 3.29 (×2) and 3.34 (×2) Å."}]}, {"charge": -2, "method": "HSE06", "net_spin_μB": 1, "structure": "One Bi lies on a site of Mo, with 6 S at 2.66 Å and 6 Mo at 3.29 Å.", "largest_moments_μB": ["S 0.10", "S 0.10", "S 0.10", "S 0.10", "S 0.10", "S 0.10", "Mo 0.06"], "Bader_charges_e": ["Bi +1.36"], "one_electron_levels_in_the_gap_eV": {"HSE06": ["0.33: up, filled, 54% on Mo, 38% on S, 8% on Bi", "0.61 (×2): up, filled, 60% on Mo, 37% on S", "1.19: up, filled, 61% on S, 34% on Mo, 5% on Bi", "0.42: down, filled, 56% on Mo, 36% on S, 8% on Bi", "0.82 (×2): down, filled, 60% on Mo, 38% on S", "1.77: down, empty, 63% on S, 32% on Mo, 6% on Bi"], "r²SCAN+rVV10 with spin–orbit coupling": ["0.28: filled", "0.36: filled", "0.55: filled", "0.62: filled", "0.70: filled", "0.77: filled", "1.13: filled", "1.37: empty"]}, "charge_correction_eV": 3.06, "nearest_atoms": ["Bi 0.00 0.00 0.00", "S -1.83 -1.05 1.62", "S -1.83 -1.05 -1.62", "S 1.82 -1.05 1.62", "S 1.82 -1.05 -1.62", "S -0.01 2.10 1.62", "S -0.01 2.10 -1.62", "Mo 3.28 -0.03 0.00", "Mo 1.66 -2.82 0.00", "Mo 1.60 2.86 0.00", "Mo -1.68 -2.82 0.00", "Mo -1.62 2.87 0.00", "Mo -3.29 -0.03 0.00"]}], "run_times": ["r²SCAN+rVV10 single point in our DFT code (48 atoms): 16 s on 4 vCPUs (AMD EPYC).", "r²SCAN+rVV10 rough relaxations of the search, up to eight in turn, in our DFT code, 16 runs (48 atoms): 47 to 1,021 s each on 4 vCPUs (AMD EPYC, Intel Xeon).", "relaxations with a learned potential, and not DFT (48 atoms): 11 s on one shared H100.", "relaxations with the learned potential PET-MAD, and not DFT (48 atoms): 86 s on 16 vCPUs (Intel Xeon).", "r²SCAN+rVV10 single point in our DFT code, 7 runs (108 atoms): 25 to 121 s each on 16 vCPUs (AMD EPYC, Intel Xeon).", "r²SCAN+rVV10 relaxation in our DFT code, 9 runs (108 atoms): 94 to 214 s each on 16 vCPUs (AMD EPYC, Intel Xeon, Intel Xeon 6975P-C, Intel Xeon Platinum 8488C).", "HSE06 single point in our DFT code (108 atoms): 13 s on one H200.", "HSE06 relaxation in our DFT code, 10 runs (108 atoms): 119 to 2,131 s each on 16 vCPUs (AMD EPYC, Intel Xeon).", "HSE06 search for a lower electronic state in our DFT code, 5 runs (108 atoms): 37 to 46 s each on one H100.", "r²SCAN+rVV10 search for a lower electronic state in our DFT code, 6 runs (108 atoms): 340 to 1,699 s each on 16 vCPUs (Intel Xeon).", "screened hybrid single point in our DFT code (108 atoms): 22 s on one H200.", "screened hybrid single point with a search for a lower electronic state in our DFT code, 5 runs (108 atoms): 37 to 82 s each on one H100.", "rev-vdW-DF2 single point in our DFT code (108 atoms): 21 s on 16 vCPUs (AMD EPYC).", "rev-vdW-DF2 relaxation with a search for a lower electronic state in our DFT code, 5 runs (108 atoms): 59 to 599 s each on 16 vCPUs (AMD EPYC, Intel Xeon).", "r²SCAN+rVV10 spin–orbit single point in our DFT code (108 atoms): 10 s on one H200.", "r²SCAN+rVV10 spin–orbit single point with a search for a lower electronic state in our DFT code, 5 runs (108 atoms): 16 to 45 s each on one H100."]}